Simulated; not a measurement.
{"formula": "Mg5CdS6", "space_group": "C2/m", "property": "point defect", "of": {"defect": "S vacancy", "site": ["S", "8j", 0.2448, 0.1704, 0.2466]}, "method": {"name": "DD-RSH-CAM supercell at one k-point, with the atoms held where r²SCAN left them after a search in PBEsol, and corrected for its size", "program": "VASP 6.6.1, with our DFT code for the band gap and the permittivities, and pydefect 0.10.1 for the correction", "known_error": "Seven anion vacancies' levels were 0.2 eV from measured ones on average."}, "notes": ["Charges from +2 to 0 were calculated, in a supercell of 48 atoms whose images lie 9.8 Å apart. There, at one mean-value k-point, away from Γ, VASP relaxed nine defect structures with PBEsol, and then, with r²SCAN, the best at each charge that the defect held. A relaxation stops, often at its first step in the second functional, once it is predicted to gain under 4 meV more in the first or 8 meV in the second, and that gain is counted. One that runs out of steps may have up to 50 meV left. The size correction (after Kumagai and Oba) uses a static permittivity of 16.6 to 16.9 by axis. Of two sites it is on the one that is lowest at a charge of +2, by 0.18 eV in PBEsol. Its other charges were started only there, and on another site its levels may differ.", "Only the nearest neighbours are listed, so longer bonds may be left out.", "The remaining notes are on the crystal's structure and ground state.", "The gap in r²SCAN is typically 20 to 30% too narrow, by our tests."], "caution": "Some of these results are doubtful; see the notes after them.", "values": {"host_band_gap_eV": 3.68, "stable_charges": [2, 0], "further_charges_may_be_stable": true, "transition_levels": [{"charges": "+2/0", "above_valence_band_eV": 2.17, "below_conduction_band_eV": 1.51}]}, "structure": {"cell": {"a": 6.436, "b": 11.143, "c": 6.434, "beta": 109.52}, "sites": [["Mg", "2a", 0, 0, 0], ["Mg", "4g", 0, 0.3349, 0], ["Mg", "4h", 0, 0.1674, 0.5], ["Cd", "2d", 0, 0.5, 0.5], ["S", "4i", 0.244, 0, 0.7561], ["S", "8j", 0.2448, 0.1704, 0.2466]], "relaxed_in": "r²SCAN", "starting_structure": "a calculated one from the Alexandria database"}, "ground_state": {"method": "r²SCAN", "program": "our DFT code", "energy_above_hull_meV_per_atom": 26, "magnetic_order": "none"}, "notes_on_the_results": {"notes": ["VASP then ran DD-RSH-CAM on three of the defect's structures and on the perfect cell, with the atoms held. Those are the states that were stable in r²SCAN or might become so, and the hybrid hasn't tested any other charge. The valence-band top is the perfect cell's highest level, moved by r²SCAN's step from its k-point to the true top, and the gap of 3.7 eV is DD-RSH-CAM's by our DFT code. DD-RSH-CAM's share of exact exchange falls from 100% at short range to 19% at long range, which is the inverse of the crystal's electronic permittivity, and is half way between at 0.4 Å.", "As the Fermi level rises through the gap, the defect's charge goes from +2 to 0. (+2/0) lies 2.17 eV above the valence-band top and 1.51 eV below the conduction-band bottom. It takes more than one electron at once (negative U), and there the charge +1 lies 0.26 eV higher. No negative state was found to be stable in the gap.", "Counting from the valence-band top, the study from r²SCAN's energies, in HSE06's gap of 3.1 eV, has (+2/0) at 1.80 eV. That puts (+2/0) 1.27 eV below HSE06's conduction-band bottom.", "At a charge of +2, its 5 nearest Mg (at first 2.59 to 2.64 Å away) move about 0.3 Å outwards, and its nearest Cd (at first 2.68 Å away) moves about 0.2 Å outwards. At a charge of 0, one Cd atom nearby moves 1.2 Å towards the site, and then has 4 S at 2.90 to 3.02 Å and 4 Mg at 3.07 to 3.11 Å.", "No run was made at a negative charge, since the search stops where PBEsol shows no level of the defect's own for more electrons, so such a state isn't ruled out."]}, "run_times": {"this_property": ["Our DFT code, r²SCAN DFPT permittivity and Born charges with their ground state (12 atoms, 80 k-points, further k-points of its own for the field's response): 27 s on 16 vCPUs (AMD EPYC).", "Our DFT code, RPA@r²SCAN dielectric matrix at one q-point with its ground state (12 atoms, 3 k-points, 907 empty bands, 150 eV screening cutoff): 17 s on 16 vCPUs (Intel Xeon).", "Our DFT code, DD-RSH-CAM single point (12 atoms, 36 k-points): 28 s on 16 vCPUs (AMD EPYC).", "Our DFT code, DD-RSH-CAM's screened stand-in single point with band energies (12 atoms, 36 k-points, bands at 3 k-points): 78 s on 16 vCPUs (AMD EPYC).", "Our DFT code, r²SCAN single point (12 atoms, 36 k-points): 10 s on 4 vCPUs (AMD EPYC).", "Our DFT code, HSE06 single point with band energies (12 atoms, 36 k-points, bands at 3 k-points): 44 s on 16 vCPUs (AMD EPYC).", "Our DFT code, r²SCAN single point with band energies (12 atoms, 100 k-points, bands at 4 k-points): 17 s on 4 vCPUs (AMD EPYC).", "Our DFT code, r²SCAN DFPT Γ-point phonons, permittivity and Born charges with their ground state (12 atoms, 80 k-points, further k-points of its own for the field's response): 46 s on 16 vCPUs (AMD EPYC).", "pydefect, finite-size charge corrections, 10 runs: 2 to 3 s each on 4 vCPUs (AMD EPYC), summing to 22 s.", "Its runs, timed or not, include those on the perfect crystal, and the semilocal search for the defect's structures."]}}